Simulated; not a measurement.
{"formula": "Eu2Ir2GeC", "space_group": "Immm", "property": "magnetic ground state among collinear orders", "method": {"name": "r²SCAN", "program": "dft", "known_error": "On compounds whose moments are Eu's in our tests, it told rightly whether a magnet has a net moment or is an antiferromagnet in 40 of 65, gave a net moment to 25 of the 51 antiferromagnets, and gave moments to all 6 that have no magnetic order. Its competing phases and elements may have used any of our builds. Put on one zero, their energies agreed within 0.13 meV per atom in nine of ten, but about one magnetic run in fifty ended in another state."}, "notes": ["The moments are spins alone, and a site's is that within a sphere whose radius is about 0.4 of its atom's shortest bond.", "The values with spin–orbit coupling rest on a further run, with no atom moved and the spins started along c. All the others leave it out.", "The polarisation is averaged over about 0.1 eV.", "Eu's filled 4f levels lie too high, and can add states of one spin at the Fermi level, so the polarisation may be far too large.", "r²SCAN puts Eu's filled 4f levels too high, which narrows the gap of a compound of divalent Eu or closes it, and its volume can be 5% too small. It also binds trivalent Eu too weakly, by about 0.6 eV for each Eu atom beyond its usual error, in our test against measurement.", "r²SCAN can choose the wrong magnetic order in a metal."], "caution": "Some of these results are doubtful; see the notes after them.", "values": {"magnetic_order": "ferromagnetic", "kind_of_order_is_decided_in_this_method": true, "net_moment_μB_per_formula_unit": 13.92, "magnetisation_T": 1.31, "site_moments_μB": {"Eu": 6.68}, "spin_polarisation_at_fermi_level_percent": 70, "with_spin_orbit": {"sizes_of_spin_moments_μB": {"Eu": 6.63}, "net_spin_moment_μB_per_formula_unit": 13.78}, "without_it_on_the_same_k_points": {"sizes_of_spin_moments_μB": {"Eu": 6.68}, "net_spin_moment_μB_per_formula_unit": 13.84}, "list_of_orders": [{"order": "parallel spins", "energy_meV_per_magnetic_atom": 0}, {"order": "spins opposed in all of the Eu–Eu pairs at 3.54 Å, half at 4.01 Å and none at 4.10 Å", "energy_meV_per_magnetic_atom": 8.9}, {"order": "spins opposed in none of the Eu–Eu pairs at 3.54 Å, half at 4.01 Å and none at 4.10 Å", "energy_meV_per_magnetic_atom": 10.7}, {"order": "spins opposed in none of the Eu–Eu pairs at 3.54 Å, half at 4.01 Å and all at 4.10 Å", "energy_meV_per_magnetic_atom": 11.3}]}, "structure": {"cell": {"a": 4.107, "b": 6.543, "c": 9.241}, "sites": [["Eu", "4i", 0, 0, 0.3091], ["Ir", "4g", 0, 0.2147, 0], ["Ge", "2b", 0, 0.5, 0.5], ["C", "2d", 0.5, 0, 0.5]], "relaxed_in": "r²SCAN", "starting_structure": "a calculated one, made by putting other elements into a structure from the Materials Project or the Crystallography Open Database and relaxing it with the learned potential PET-OMat"}, "ground_state": {"method": "r²SCAN", "program": "dft", "energy_above_hull_meV_per_atom": 0}, "notes_on_the_results": {"notes": ["By their coarse meshes of k-points, the list's energies can be several meV off.", "This is the lowest state found from 11 collinear starts. The list's distances and energies, per Eu, are from rougher runs with fewer k-points, on the structure relaxed from parallel spins. With the two compared states relaxed and with the full k-points, the best other state lies 9.8 meV per Eu higher. The list leaves out further states, from +13.9 up.", "Spin–orbit coupling takes the ground state's density of states at the Fermi level from 0.59 to 1.29 per eV per atom. So large a change may come from a sharp peak, and is then unreliable."]}}